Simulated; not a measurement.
{"formula": "CsTlB2Cl8", "space_group": "R-3", "property": "relaxed structure and formation energy", "method": {"name": "r²SCAN+rVV10", "program": "our DFT code"}, "notes": ["A learned potential took the relaxation's first steps, and DFT finished it. No distortion of lower symmetry was looked for, except any that an order of spins or orbitals brings, so the crystal may be unstable against one.", "The values with spin–orbit coupling rest on a further run, with no atom moved. All the others leave it out. In our tests on six compounds, our DFT code and VASP differed by 0.01 eV per atom on average in the coupling's effect on the formation energy.", "The hull is built from a list of measured and predicted phases of these elements, in the same method. Most of those were relaxed by a learned potential and then loosely by DFT, which in a few left the potential's cell as it was.", "Without spin–orbit coupling, which lowers free atoms of Tl, Pb, Bi and Po, the cohesive energy is too high.", "A label such as Cl1 counts that element's sites, in the structure's order.", "The formation energy is relative to bcc Cs, hcp Tl, α-rhombohedral B and Cl₂ molecules.", "Our list of phases has no other structure of this formula, so none was compared.", "Without spin–orbit coupling, the gap in r²SCAN+rVV10 of a halide of Tl or Pb is typically about 10% too narrow.", "With spin–orbit coupling a gap in r²SCAN+rVV10 is usually too narrow, so it needn't be nearer the real one than the gap without."], "values": {"formation_energy_eV_per_atom": -1.428, "energy_above_hull_meV_per_atom": 8, "cohesive_energy_eV_per_atom": 3.61, "band_gap_eV": 5.22, "gap_is_direct": true, "least_direct_gap_eV": 5.22, "density_g_per_cm3": 3.26, "volume_Å3_per_atom": 27.26, "magnetic_order": "none", "formation_energy_with_spin_orbit_eV_per_atom": -1.412, "band_gap_with_spin_orbit_eV": 4.61, "least_direct_gap_with_spin_orbit_eV": 4.61, "dimensions_of_bonding": 3, "is_polar": false, "nearest_neighbours_Å": {"B–Cl": 1.86, "Tl–Cl": 3.25, "Cs–Cl": 3.52}, "neighbours": {"Cs": "12 Cl (6 at 3.52 and 6 at 3.69 Å) [distorted CsCl₁₂ cuboctahedron]", "Tl": "6 Cl at 3.25 Å [TlCl₆ octahedron]", "B": "4 Cl at 1.86 Å", "Cl1": "1 B at 1.86 Å and 3 Cs at 3.69 Å", "Cl2": "1 B at 1.86 Å, 1 Tl at 3.25 Å and 1 Cs at 3.52 Å"}, "lowest_mixture_of_other_formulas": [{"formula": "CsBCl4", "space_group": "Pnma", "share_of_atoms": 0.5, "formation_energy_eV_per_atom": -1.653, "structure_is_by_analogy": true}, {"formula": "TlBCl4", "space_group": "P2/c", "share_of_atoms": 0.5, "formation_energy_eV_per_atom": -1.22, "structure_is_by_analogy": true}], "energy_above_that_mixture_meV_per_atom": 8}, "structure": {"cell": {"a": 6.359, "c": 28.023}, "sites": [["Cs", "3a", 0, 0, 0], ["Tl", "3b", 0, 0, 0.5], ["B", "6c", 0, 0, 0.2538], ["Cl", "6c", 0, 0, 0.32], ["Cl", "18f", 0.0276, 0.4376, 0.4354]], "relaxed_in": "r²SCAN+rVV10", "before_relaxation": {"source": "a calculated one from the Alexandria database", "space_group": "R-3", "cell": {"a": 6.524, "c": 30.193}, "sites": [["Cs", "3a", 0, 0, 0], ["Tl", "3b", 0, 0, 0.5], ["B", "6c", 0, 0, 0.2517], ["Cl", "6c", 0, 0, 0.3133], ["Cl", "18f", 0.0374, 0.4335, 0.4356]]}}, "notes_on_the_results": {"notes": ["Through its 6 Cl, Tl shares corners with 6 B. Through its 4 Cl, B shares corners with 3 Tl. That count leaves out Cs.", "No moments survive from a start with parallel spins.", "The band gap is direct, at the zone-boundary point k = (0, 0, 1.5). Here k is in the reciprocal axes of the conventional cell."], "on_the_method": {"known_error": "On compounds with a large volume per atom in our tests, it missed measured formation enthalpies by 0.06 eV per atom and volumes by 1.7% on average. Its competing phases and elements may have used any of our builds. Put on one zero, their energies agreed within 0.13 meV per atom in nine of ten, but about one magnetic run in fifty ended in another state."}}, "run_times": {"relaxation_and_ground_state": ["The learned potential PET-MAD, first guess at the structure, which DFT may not use (12 atoms): 12 s on 4 vCPUs (AMD EPYC).", "Our DFT code, r²SCAN+rVV10 single point, 2 runs (12 atoms): 8 s (25 k-points) and 22 s (32 k-points, spin-polarised) on 4 vCPUs (Intel Xeon).", "Our DFT code, r²SCAN+rVV10 relaxation, 2 runs (12 atoms): 11 s (196 k-points, 2 steps) and 12 s (32 k-points, 7 steps) on 16 vCPUs (Intel Xeon).", "Our DFT code, r²SCAN+rVV10 single point with band energies (12 atoms, 32 k-points, bands at 50 k-points): 15 s on 16 vCPUs (Intel Xeon).", "Our DFT code, r²SCAN+rVV10 single point with band energies (12 atoms, 32 k-points, bands at 18 k-points): 12 s on 4 vCPUs (Intel Xeon).", "Our DFT code, r²SCAN+rVV10+SOC single point with band energies, 2 runs (12 atoms, 25 k-points): 8 s (bands at 7 k-points) and 11 s (with a search for the band edges over many further k-points) on 16 vCPUs (Intel Xeon).", "Together these used 19 vCPU-minutes."]}}